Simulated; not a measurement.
{"formula": "Ba2CdBiP", "space_group": "P2_1/m", "property": "electric field gradients and quadrupole couplings", "method": {"name": "r²SCAN+rVV10", "program": "dft", "known_error": "In our tests on 74 crystals, 83 quadrupole couplings of various elements lay typically 10% from the measured ones, and within 25% four times in five, though small ones can be far off."}, "notes": ["The gradients are for atoms at rest. Vzz is the tensor's principal value of largest size. A coupling is the size of eQVzz/h, for the isotope's tabulated quadrupole moment Q (Stone, IAEA, INDC(NDS)-0833, 2021, and for Bi arXiv:2503.19488). A site's number counts its element's sites in the structure's order. The gradients are calculated with harder PAW data than usual, which can change the gradients at elements other than Bi by about a tenth.", "Spin–orbit coupling is left out, which can move the gradients at and beside Bi. In our tests it moved some heavy elements' by next to nothing, and Bi's in Bi₂Se₃ by over half.", "The remaining notes are on the crystal's structure and ground state.", "Without spin–orbit coupling, the gap in r²SCAN+rVV10 of a compound of Pb, Bi or Po can be far wider than the real one, as it is in PbTe and Bi₂Te₃.", "With spin–orbit coupling a gap in r²SCAN+rVV10 is usually too narrow, so it needn't be nearer the real one than the gap without."], "structure": {"cell": {"a": 8.071, "b": 4.766, "c": 9.844, "beta": 105.96}, "sites": [["Ba", "2e", 0.1803, 0.25, 0.391], ["Ba", "2e", 0.227, 0.25, 0.9716], ["Cd", "2e", 0.5221, 0.25, 0.7315], ["Bi", "2e", 0.69, 0.25, 0.3047], ["P", "2e", 0.8391, 0.25, 0.8259]], "relaxed_in": "r²SCAN+rVV10", "starting_structure": "a calculated one from the Alexandria database"}, "values": {"sites": {"Ba1": {"Vzz_1e21_V_per_m2": 12.0, "asymmetry": 0.25, "isotope": "137Ba", "quadrupole_coupling_size_MHz": 68.7, "highest_NQR_line_MHz": 34.7}, "Ba2": {"Vzz_1e21_V_per_m2": 4.52, "asymmetry": 0.32, "isotope": "137Ba", "quadrupole_coupling_size_MHz": 25.8, "highest_NQR_line_MHz": 13.1}, "Cd": {"Vzz_1e21_V_per_m2": 22.5, "asymmetry": 0.58}, "Bi": {"Vzz_1e21_V_per_m2": -27.7, "asymmetry": 0.46, "Vzz_axis": "at 85° to its shortest bond (to Cd)", "isotope": "209Bi", "quadrupole_coupling_size_MHz": 282, "highest_NQR_line_MHz": 46.3}, "P": {"Vzz_1e21_V_per_m2": 5.06, "asymmetry": 0.46}}}, "ground_state": {"method": "r²SCAN+rVV10", "program": "dft", "energy_above_hull_meV_per_atom": 18, "magnetic_order": "none"}, "notes_on_the_results": {"notes": ["By Löwdin's projections, Bi's p orbital along the axis of Vzz holds 1.45 electrons, and the two across it 1.35 each on average. These counts move charge from anions to cations, so they compare only between sites with like neighbours, and to about 0.03 electron. In our tests an imbalance of under 0.2 electron followed the gradient poorly."]}, "run_times": {"this_property": ["r²SCAN+rVV10 single point with electric field gradients (10 atoms, 120 k-points, 800 eV cutoff): 34 s on 16 vCPUs (Intel Xeon).", "r²SCAN+rVV10 single point (10 atoms, 120 k-points): 14 s on 16 vCPUs (Intel Xeon).", "Together these used 13 vCPU-minutes."]}}